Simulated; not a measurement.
{"formula": "NaFeO2", "space_group": "Pna2_1", "property": "relaxed structure and ground state", "method": {"name": "HSEsol", "program": "dft", "in_general": "The crystal is relaxed with density functional theory in a plane-wave PAW code, using HSEsol, a hybrid of PBEsol with a quarter of exact exchange at short range, with spin. DFT starts from a learned potential's guess (PET-MAD or PET-OMat) where that lies near the starting structure, and from the starting structure too where the guess goes far. A few collinear magnetic orders are tried wherever a moment survives, and the relaxation keeps the starting symmetry unless such an order lowers it. All this is at 0 K, for perfectly ordered crystals, without zero-point energy, spin–orbit coupling, a Hubbard U or long-range dispersion forces. Here r²SCAN relaxes each crystal first and searches its magnetic orders. HSEsol then relaxes it again on a coarser k-mesh, and its energy is corrected to the usual mesh by the change that r²SCAN shows between the two. In HSE06, where we tested it, that leaves an error of about 2 meV per atom in an insulator, and up to 20 in a metal. Where both functionals give a crystal no moments and a gap of over 0.15 eV, and r²SCAN shows that the coarser mesh displaces its structure, that is corrected in the same way.", "caveats": ["HSEsol keeps HSE06's screening length, which HSE06's authors chose partly by its agreement with 13 solids' measured band gaps, and this crystal may have been among them."]}, "structure": {"cell": {"a": 5.644, "b": 7.036, "c": 5.345}, "sites": [["Na", "4a", 0.0775, 0.1223, 0], ["Fe", "4a", 0.0684, 0.6268, 0.0128], ["O", "4a", 0.0438, 0.5883, 0.3541], ["O", "4a", 0.1147, 0.1624, 0.432]], "relaxed_in": "HSEsol", "starting_structure": "a measured one from the Crystallography Open Database", "before_relaxation": {"space_group": "Pna2_1", "cell": {"a": 5.672, "b": 7.136, "c": 5.377}, "sites": [["Na", "4a", 0.084, 0.151, 0], ["Fe", "4a", 0.062, 0.63, 0.011], ["O", "4a", 0.043, 0.584, 0.35], ["O", "4a", 0.12, 0.153, 0.438]]}}, "values": {"volume_Å3_per_atom": 13.27, "density_g_per_cm3": 3.47, "formation_energy_eV_per_atom": -1.81, "band_gap_eV": 4.56, "least_direct_gap_eV": 4.63, "magnetic_order": "antiferromagnetic", "net_spin_moment_μB_per_formula_unit": 0.0, "largest_atomic_spin_moment_μB": 3.7}, "measured": ["Measured at an unlisted temperature: a = 5.672 Å, b = 7.136 Å and c = 5.377 Å (Bertaut et al., Journal de physique, 1964; COD 1008191). The relaxed volume is 2.5% smaller. In the measured cell, the relaxed fractional coordinates put every atom within 0.21 Å of its measured place."], "notes_on_the_results": {"notes": ["Relaxed NaFeO₂: space group Pna2_1, 16 atoms in the primitive cell, 13.27 Å³ per atom, 3.47 g/cm³", "Neighbours: Na has 5 O (4 at 2.29 to 2.34 and 1 at 3.06 Å) [2 more O at 3.56 to 3.60 Å]. Fe has 4 O (2 at 1.85 and 2 at 1.86 Å) [FeO₄ tetrahedron]. O1 has 2 Fe at 1.85 Å (127° apart) and 2 Na at 2.29 Å. O2 has 2 Fe at 1.86 Å (126° apart) and 3 Na (1 at 2.31, 1 at 2.34 and 1 at 3.06 Å). The shortest Na–Fe distance is 3.25 Å, Na–Na 3.30 Å and Fe–Fe 3.30 Å.", "DFT ends in this structure both from the starting structure and from a learned potential's guess. Those two relaxations were in r²SCAN, from whose result HSEsol went on.", "Formation energy: −1.810 eV per atom, from bcc Na (space group Im-3m), ferromagnetic bcc Fe (space group Im-3m) and O₂ molecules.", "Magnetism: antiferromagnetic, with no net moment. Spins are opposed in all of the Fe–Fe pairs at 3.31 Å. The spins form alternating (010) layers, 1.8 Å apart. The moments within atomic spheres, whose radii are about 0.4 of each atom's shortest bond and so grow with it, are Fe ±3.70 μB. r²SCAN searched the magnetic orders from 14 collinear starts, and its best with opposed spins was then relaxed in HSEsol, as were parallel spins. In HSEsol it lies 306 meV per Fe below them. In r²SCAN itself, the best order with opposed spins lies 411 meV per Fe below parallel spins.", "r²SCAN had relaxed the crystal to 13.44 Å³ per atom.", "Band gap (HSEsol): 4.56 eV, indirect, from the zone-boundary point k = (0.5, 0.5, 0.5) to Γ. The least direct gap is 4.63 eV, at the zone-boundary point k = (0.5, 0.5, 0.5). On this structure r²SCAN's gap is 2.65 eV, from the zone-boundary point k = (0, 0.5, 0.5) to the zone-boundary point k = (0.5, 0.5, 0.5), and its least direct gap is 2.67 eV. Here k is in the reciprocal axes of the conventional cell."]}, "run_times": {"this_calculation": ["r²SCAN single point, 17 runs: from 6 s (16 atoms, 36 k-points, light settings) to 16 s (16 atoms, 48 k-points, spin-polarised) on 4 vCPUs (AMD EPYC), summing to 3.2 min.", "r²SCAN single point, 7 runs (spin-polarised): from 6 s (32 atoms, 18 k-points, light settings) to 47 s (32 atoms, 16 k-points, light settings) on 16 vCPUs, summing to 2.0 min.", "r²SCAN relaxation, 3 runs (16 atoms, spin-polarised): from 9 s (36 k-points, 5 steps) to 19 s (48 k-points, 6 steps) on 16 vCPUs (AMD EPYC), summing to 38 s.", "HSEsol single point, 4 runs (16 atoms, 36 k-points, spin-polarised): 2.0 to 13 min each on 16 vCPUs, summing to 22 min.", "PBEsol+U single point, 2 runs (16 atoms, 18 k-points, spin-polarised): 5 to 6 s each on 4 vCPUs (AMD EPYC).", "HSEsol relaxation, 2 runs (16 atoms, 36 k-points, spin-polarised, 4 steps): 4.5 to 5.5 min each on 16 vCPUs (AMD EPYC).", "r²SCAN single point with band energies, 2 runs (16 atoms, 200 k-points, spin-polarised): 17 s (bands at 37 k-points) and 23 s (bands at 100 k-points) on 16 vCPUs (AMD EPYC).", "HSEsol single point with band energies (16 atoms, 36 k-points, bands at 4 k-points, spin-polarised): 3.3 min on 16 vCPUs (Intel Xeon).", "Together these used 10 vCPU-hours."]}}